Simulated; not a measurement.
{"formula": "TiMn2", "space_group": "P6_3/mmc", "property": "relaxed structure and ground state", "method": {"name": "PBE", "program": "VASP 6.6.1", "in_general": "The crystal is relaxed with density functional theory in VASP, a plane-wave PAW code, using PBE, a GGA functional, with spin. DFT starts from a learned potential's guess (PET-MAD or PET-OMat) where that lies near the starting structure, and from the starting structure too where the guess goes far. A few collinear magnetic orders are tried wherever a moment survives, and the relaxation keeps the starting symmetry unless such an order lowers it. All this is at 0 K, for perfectly ordered crystals, without zero-point energy, spin–orbit coupling, a Hubbard U or long-range dispersion forces. VASP gives the energies, forces and stresses, and our own optimiser moves the atoms and the cell, with the stress corrected for the finite cutoff."}, "structure": {"cell": {"a": 4.731, "c": 7.818}, "sites": [["Ti", "4f", "1/3", "2/3", 0.0631], ["Mn", "2a", 0, 0, 0], ["Mn", "6h", 0.8277, 0.6554, 0.25]], "relaxed_in": "PBE", "starting_structure": "a measured one from the Crystallography Open Database", "before_relaxation": {"space_group": "P6_3/mmc", "cell": {"a": 4.833, "c": 7.938}, "sites": [["Ti", "4f", "1/3", "2/3", 0.064], ["Mn", "2a", 0, 0, 0], ["Mn", "6h", 0.8279, 0.6558, 0.25]]}}, "values": {"volume_Å3_per_atom": 12.63, "density_g_per_cm3": 6.91, "formation_energy_eV_per_atom": -0.265, "band_gap_eV": 0.0, "magnetic_order": "none"}, "measured": ["Measured at an unlisted temperature: a = 4.833 Å and c = 7.938 Å (Portugaliae physica 17, 173, 1986; COD 1523418). The relaxed volume is 5.6% smaller. In the measured cell, the relaxed fractional coordinates put every atom within 0.01 Å of its measured place."], "notes_on_the_results": {"notes": ["Relaxed TiMn₂: space group P6_3/mmc, 12 atoms in the primitive cell, 12.63 Å³ per atom, 6.91 g/cm³", "Neighbours: Ti has 12 Mn at 2.78 Å and 4 Ti (3 at 2.90 and 1 at 2.92 Å). Mn1 has 6 Mn at 2.41 Å and 6 Ti at 2.78 Å [icosahedron]. Mn2 has 6 Mn (2 at 2.29, 2 at 2.41 and 2 at 2.45 Å) and 6 Ti at 2.78 Å [icosahedron].", "Formation energy: −0.265 eV per atom, from hcp Ti (space group P6_3/mmc) and α-Mn (space group I-43m, taken as ferrimagnetic, unlike the real metal).", "Magnetism: no moments. Weak ones appear on a coarse mesh of k-points, but not on the finest.", "Band gap (PBE): none, so it is a metal. The density of states at the Fermi level, averaged over about 0.1 eV, is 1.42 per eV per atom."]}, "run_times": {"this_calculation": ["The learned potential PET-OMat, first guess at the structure, which DFT may not use (12 atoms): 8 s on 4 vCPUs (Intel Xeon).", "VASP, PBE single point, 39 runs (12 atoms): from 91 s (196 k-points, light settings) to 71 min (405 k-points, spin-polarised) on 16 vCPUs, summing to 7.5 h.", "VASP, PBE single point, 4 runs (24 atoms, 96 k-points, spin-polarised, light settings): 21 to 50 min each on 32 vCPUs, summing to 2.7 h.", "The learned potential PET-OMat, finite-difference Hessian to precondition DFT's relaxation, 17 runs (12 atoms): 8 to 16 s each on 4 vCPUs, summing to 2.9 min.", "VASP, PBE relaxation, 18 runs (12 atoms): from 1.9 min (196 k-points, 1 step) to 85 min (405 k-points, spin-polarised, 5 steps) on 16 vCPUs, summing to 7.1 h.", "VASP, PBE single point with band energies (12 atoms, 405 k-points, bands at 88 k-points): 12 min on 16 vCPUs (Intel Xeon).", "Together these used 324 vCPU-hours."]}}